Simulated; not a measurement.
{"formula": "Rb3Na3MnBr8", "space_group": "R-3m", "property": "magnetic ground state among collinear orders", "method": {"name": "r²SCAN+U+rVV10 (U = 1.7 eV on Mn)", "program": "dft", "known_error": "On oxides and halides with a U in our tests, it told rightly whether a magnet has a net moment or is an antiferromagnet in 158 of 184, missed measured ordered moments by 0.3 μB on average, and gave an order to 10 of 11 that really have none. Its competing phases and elements may have used any of our builds. Put on one zero, their energies agreed within 0.13 meV per atom in nine of ten, but about one magnetic run in fifty ended in another state."}, "notes": ["The moments are spins alone, and a site's is that within a sphere whose radius is about 0.4 of its atom's shortest bond.", "In our tests on five chlorides and bromides, the gap in r²SCAN with a U was up to 1.5 eV too narrow."], "caution": "Some of these results are doubtful; see the notes after them.", "values": {"magnetic_order": "ferromagnetic", "kind_of_order_is_decided_in_this_method": false, "net_moment_μB_per_formula_unit": 5.0, "magnetisation_T": 0.12, "site_moments_μB": {"Mn": 4.6}, "list_of_orders": [{"order": "spins opposed in 2/3 of the Mn–Mn pairs at 8.57 Å and 2/3 at 9.23 Å", "energy_meV_per_magnetic_atom": -0.3}, {"order": "spins opposed in 2/3 of the Mn–Mn pairs at 8.57 Å and 1/3 at 9.23 Å", "energy_meV_per_magnetic_atom": -0.3}, {"order": "spins opposed in none of the Mn–Mn pairs at 8.57 Å and all at 9.23 Å", "energy_meV_per_magnetic_atom": -0.1}, {"order": "parallel spins", "energy_meV_per_magnetic_atom": 0}]}, "structure": {"cell": {"a": 8.565, "c": 23.365}, "sites": [["Rb", "9d", 0.5, 0, 0.5], ["Na", "9e", 0.5, 0, 0], ["Mn", "3a", 0, 0, 0], ["Br", "6c", 0, 0, 0.2636], ["Br", "18h", 0.1537, 0.8463, 0.0651]], "relaxed_in": "r²SCAN+U+rVV10 (U = 1.7 eV on Mn)", "starting_structure": "a calculated one from the Alexandria database"}, "ground_state": {"method": "r²SCAN+U+rVV10", "program": "dft", "energy_above_hull_meV_per_atom": 43}, "notes_on_the_results": {"notes": ["By their coarse meshes of k-points, the list's energies can be several meV off.", "The magnetic order is undecided, since the lowest states are too close to rank with confidence. One of them has opposed spins and no net moment, and the values are for another. The spins lie 8.6 Å or more apart and hardly couple, so they would be paramagnetic at all but the lowest temperatures.", "No state is clearly lower than this one, of those found from four collinear starts. The list's distances and energies, per Mn, are from rougher runs with fewer k-points, on the structure relaxed from parallel spins. With the full k-points, and relaxed only where that promised a gain, the best other state lies 0.3 meV per Mn lower. That is so slight that parallel spins are shown by convention. The gap depends on the order: in r²SCAN+U+rVV10 and on the same k-points, another state, with opposed spins and no net moment, has a gap that is 0.14 eV wider."]}}